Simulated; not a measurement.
{"formula": "MgZn2V3O8", "space_group": "C2/m", "property": "altermagnetism and spin splitting", "method": {"name": "r²SCAN+U (U = 1 eV on V)", "program": "dft", "known_error": "Its classing of a given order agreed with a second analysis for all 137 antiferromagnets in our tests, so it is as sure as the calculated order and structure."}, "notes": ["These values belong to the calculated collinear order, which may well not be the real one, and another order would have others.", "The remaining notes are on the crystal's structure and ground state.", "In our tests on oxides, the gap in r²SCAN with a U missed measured ones by 0.5 eV on average, and was about as often too wide as too narrow.", "r²SCAN+U can choose the wrong magnetic order, or give one to a crystal that really has none."], "caution": "The crystal's structure or ground state is in some doubt; see the notes after the results.", "structure": {"cell": {"a": 10.107, "b": 5.939, "c": 5.987, "beta": 125.23}, "sites": [["Mg", "2a", 0, 0, 0], ["Zn", "4i", 0.3755, 0, 0.1328], ["V", "2c", 0, 0, 0.5], ["V", "4f", 0.25, 0.25, 0.5], ["O", "4i", 0.2352, 0, 0.7264], ["O", "4i", 0.246, 0, 0.2777], ["O", "8j", 0.0103, 0.2279, 0.2699]], "relaxed_in": "r²SCAN+U (U = 1 eV on V)", "starting_structure": "a calculated one from the Materials Project"}, "values": {"is_altermagnet": false, "largest_spin_moment_within_a_sphere_μB": 1.42}, "ground_state": {"method": "r²SCAN+U", "program": "dft", "energy_above_hull_meV_per_atom": 0, "magnetic_order": "antiferromagnetic"}, "notes_on_the_results": {"notes": ["In the calculated order, spins are opposed in half of the V1–V2 pairs at 2.93 Å and in all of the V2–V2 pairs at 2.97 Å. An element's sites are numbered as they come in the structure. The real crystal's pattern can be another.", "It isn't an altermagnet, since a translation takes one spin's atoms to the other's, which makes the two spins' bands the same at every k-point. None of the orders that were searched is one.", "The remaining notes are on the crystal's structure and ground state.", "The crystal's relaxation began in space group P-1 with 14 atoms in the primitive cell, and ended within 0.03 Å of the higher symmetry of space group C2/m.", "In its magnetic order, a distortion shifts atoms by up to 0.03 Å, which is averaged out in the structure that is given."]}}